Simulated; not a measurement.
{"material": "amorphous La₂O₃", "defect": "In in place of La", "method": "These results are calculated by density functional theory, in the hybrid HSE06 unless a key names another functional. The film is modelled by 6 periodic cells, with no surface, which were chosen from 9 for a low energy and a wide gap. First the learned potential PET-MAD-S 1.6 quenched them from the melt at about 400 K/ps, with springs to keep hot anions from pairing. r²SCAN then aged each by keeping whichever of over 100 local disturbances lowered it, and r²SCAN+rVV10 relaxed it to zero stress. Plain r²SCAN then relaxed its atoms once more. Each site is a random La atom of a cell. The film only relaxes about the defect, and isn't melted or annealed with it, so an impurity that was there during growth may be bonded otherwise. Our plane-wave PAW DFT code relaxed each charge at fixed volume and spin, first in r²SCAN (500 eV) from distorted starts and from the neighbouring charges' structures, and then in HSE06 (450 eV) from the best of those, at Γ. Spin–orbit coupling and zero-point motion are left out. Charged cells have Kumagai and Oba's correction, and vertical levels that of Gake et al., both in our own code, with the film's dielectric constants from perturbation theory in r²SCAN, at Γ in one to three of its cells.", "known_error": "In our tests, mostly on vacancies, H and main-group guests in oxides and nitrides, a site's thermodynamic level in HSE06 moved by 0.05 eV in VASP at the same structures (root mean square), by 0.2 in a cell four times as large, and by 0.2 with 60% more starts, which moved a mean of six sites by 0.1. Most hardly moved, and a few by 1 eV or more. Those starts moved HSE06's vertical levels by 0.4 eV, and formation energies in both HSE06 and r²SCAN by 0.2, apart from two sites in Si₃N₄. Where we compared them, HSE06's gaps of such cells lay from about 1.5 eV under measured ones (SiO₂ and AlN) to about 1 over (Nb₂O₅), so whether a level near an edge is in a real film's gap isn't settled.", "check_against_measurements": "In HSE06, eleven vertical levels in amorphous oxides were 0.9 eV from measured absorption, photoemission and detrapping energies (root mean square), which misses our bar of 0.6, though an absorption also has the attraction that these leave out. The error in a change was 1.2 eV, against 2.1 for predicting none. HSE06's thermodynamic levels in two silicate glasses failed against redox potentials in melts: under 80% of pairs were in order, and changes were worse than predicting none. A melt compensates each charge and these cells don't, and the errors follow the defect's charge, by about 1 eV for each unit.", "definitions": "A level is the Fermi level at which two relaxed charges are equal in energy, whatever barrier lies between them. A vertical level keeps the atoms of its first charge, and has no attraction between electron and hole. Each method's edges are its own highest filled and lowest empty levels of the same cell with nothing added. They can be tail states, and they and the film's own traps can lie on the miscoordinated atoms that a fast quench leaves. U is the level at which a charge gains an electron less that at which it loses one. It is given only at sites where every carrier is on or beside the defect, and the spin on the In changes in both steps with no bond between anions made or broken, so its mean needn't be the difference of the mean levels. A carrier counts as spread if under about half of it lies in a sphere of 15 atoms' volume. So small a cell can't hold a shallow, hydrogen-like state. A state with no unpaired electron is spin-restricted. Each method has its own state of each charge, which is the lowest that it found, except that one with a spread carrier has to be 0.7 eV lower to count, and one with a carrier trapped elsewhere 0.5 eV. Charges that weren't tried can be lower, as the film itself can trap further carriers. A bond is any contact within 0.45 Å of the covalent radii's sum that no third atom bridges at over 80°. Formation energies have the Fermi level at the method's own valence edge, and exchange atoms with tetragonal In and double hcp La. They leave out what the glass itself gained, where undoing the defect shows a gain. If the In held all the change, its formal valence would be the charge plus 3. An atom's spin or share is that in its Voronoi cell.", "charges_tried": ["+1", "0", "−1", "−2"], "site": "2 of 6", "place_angstrom": [1.89, 8.21, 2.51], "bonds_of_the_La_that_was_there_in_r2scan": "O at 2.34, O at 2.35, O at 2.37, O at 2.38, O at 2.54, O at 3.03 Å", "the_host_cells_atoms_by_number_of_bonds_in_r2scan": {"La": {"5": 3, "6": 22, "7": 17}, "O": {"3": 2, "4": 45, "5": 16}}, "structure_before_relaxing_made_from_the_r2scan_host": {"lattice_angstrom": [[12.335, 0.01, 0.877], [-0.002, 11.913, -0.196], [0.878, -0.191, 12.396]], "positions_angstrom": {"La1": [11.72, 5.11, 2.46], "La2": [-0.55, 11.29, 6.89], "La3": [0.9, 1.71, 1.1], "La4": [11.91, 8.24, 10.0], "La5": [2.47, 1.95, 6.88], "La6": [9.35, 4.81, 5.57], "La7": [5.28, 7.83, 4.28], "La8": [2.35, 6.82, 10.93], "La9": [5.73, 7.85, 12.79], "La10": [8.53, 6.84, 8.87], "La11": [2.26, 8.27, 6.53], "La12": [7.99, 1.18, 5.45], "La13": [11.58, 1.24, 11.37], "La14": [8.39, 9.95, 6.96], "La15": [6.01, 4.24, 5.28], "La16": [12.45, 4.73, 8.74], "La17": [10.78, 10.87, 4.15], "La18": [6.68, 4.96, 1.93], "La19": [8.9, 7.6, 3.57], "La20": [12.09, 2.6, 5.4], "La21": [7.6, 1.67, 12.26], "La22": [9.28, 2.29, 2.24], "La23": [8.81, 10.61, 10.52], "La24": [4.78, 1.64, 3.23], "La25": [5.71, 0.94, 9.25], "La26": [4.99, 11.0, 5.89], "La27": [4.18, 5.23, 8.03], "La28": [11.47, 10.15, 0.89], "La29": [1.86, 11.37, 3.78], "La30": [7.36, 10.86, 2.18], "La31": [6.46, 4.61, 10.71], "La32": [4.02, 11.33, 0.02], "La33": [5.31, 8.68, 8.92], "La34": [8.42, 8.11, 0.33], "La35": [2.36, 10.85, 9.66], "La36": [3.16, 4.82, 1.18], "La37": [2.68, 2.66, 10.33], "La38": [10.42, 4.86, 11.69], "La39": [9.26, 2.66, 8.71], "La40": [11.43, 7.8, 6.16], "La41": [2.6, 4.99, 4.57], "O42": [13.7, 0.99, 9.83], "O43": [10.68, 9.62, 11.58], "O44": [9.04, 0.3, 3.48], "O45": [5.75, 0.48, 1.49], "O46": [4.12, 3.51, 6.28], "O47": [9.9, 0.02, 6.37], "O48": [3.83, 12.54, 10.68], "O49": [4.22, 10.81, 8.15], "O50": [10.41, 9.34, 8.23], "O51": [6.82, 8.51, 2.63], "O52": [7.16, 2.91, 3.63], "O53": [9.44, 6.22, 1.58], "O54": [1.07, 9.84, 7.94], "O55": [4.53, 5.93, 11.65], "O56": [6.68, -0.18, 10.95], "O57": [13.6, 3.72, 6.82], "O58": [6.92, 11.98, 7.09], "O59": [12.28, 0.83, 3.84], "O60": [8.77, 4.7, 9.81], "O61": [4.46, 9.42, 14.0], "O62": [2.85, 0.79, 2.04], "O63": [1.49, 7.08, 4.57], "O64": [8.97, 3.46, 13.06], "O65": [13.6, 8.9, 11.7], "O66": [9.36, 6.72, 6.78], "O67": [0.82, 0.82, 5.74], "O68": [2.44, 3.52, 12.39], "O69": [7.61, 9.08, 9.07], "O70": [3.99, 6.8, 2.36], "O71": [4.2, 6.32, 5.82], "O72": [7.81, 3.28, 6.62], "O73": [9.55, 9.46, 2.18], "O74": [2.21, 4.11, 8.59], "O75": [9.97, 7.04, 10.69], "O76": [10.15, 0.45, 9.63], "O77": [0.04, 12.14, -0.8], "O78": [4.74, 3.26, 9.47], "O79": [6.17, 6.3, 8.95], "O80": [8.75, 0.69, 0.34], "O81": [6.63, 6.41, 0.06], "O82": [4.5, 4.07, 3.35], "O83": [7.11, 6.02, 4.21], "O84": [11.06, 3.02, 0.91], "O85": [7.36, 2.37, 10.06], "O86": [0.24, 6.95, 7.19], "O87": [5.2, 3.7, 0.49], "O88": [6.73, 9.67, 0.01], "O89": [1.15, 6.62, 0.94], "O90": [3.41, 9.48, 4.81], "O91": [10.41, 3.51, 3.92], "O92": [3.61, 9.33, -1.38], "O93": [6.29, -0.03, 4.3], "O94": [11.18, 3.22, 10.17], "O95": [3.25, 7.37, 8.6], "O96": [12.62, 5.98, 11.01], "O97": [12.51, -1.95, 6.03], "O98": [9.59, 9.13, 5.15], "O99": [1.11, 3.88, 2.87], "O100": [6.24, 9.04, 6.2], "O101": [10.73, 3.74, 7.1], "O102": [12.7, 9.93, 2.89], "O103": [10.87, 6.38, 4.28], "O104": [3.54, 0.73, 5.07], "In105": [1.89, 8.21, 2.51]}}, "gap_in_hse06_ev": 4.82, "gap_in_r2scan_ev": 3.8, "levels": [{"charges": "+1/0", "above_valence_edge_in_hse06_ev": 0.74, "below_conduction_edge_in_hse06_ev": 4.08, "above_valence_edge_in_r2scan_ev": -0.02, "notes_on_hse06": ["Here the spin changes on the atoms beside the In, and hardly on the In itself."]}, {"charges": "0/−1", "above_valence_edge_in_hse06_ev": 3.65, "below_conduction_edge_in_hse06_ev": 1.18, "above_valence_edge_in_r2scan_ev": 2.87}, {"charges": "−1/−2", "above_valence_edge_in_hse06_ev": 2.84, "below_conduction_edge_in_hse06_ev": 1.98, "above_valence_edge_in_r2scan_ev": 2.14}, {"charges": "0/−2", "above_valence_edge_in_hse06_ev": 3.25, "below_conduction_edge_in_hse06_ev": 1.58, "above_valence_edge_in_r2scan_ev": 2.5}], "vertical_levels": [{"from_charge": "+1", "to_charge": "0", "above_valence_edge_in_hse06_ev": 2.64, "below_conduction_edge_in_hse06_ev": 2.19}, {"from_charge": "−1", "to_charge": "0", "above_valence_edge_in_hse06_ev": 1.49, "below_conduction_edge_in_hse06_ev": 3.34}, {"from_charge": "−1", "to_charge": "−2", "above_valence_edge_in_hse06_ev": 3.96, "below_conduction_edge_in_hse06_ev": 0.86}, {"from_charge": "−2", "to_charge": "−1", "above_valence_edge_in_hse06_ev": 1.68, "below_conduction_edge_in_hse06_ev": 3.14}], "u_by_charge_in_hse06_ev": {"−1": -0.8}, "states_in_hse06": [{"charge": "+1", "unpaired_electrons": 1, "carriers": "on or beside the defect", "lowest_of_the_charges_tried_at_fermi_levels": "below 0.74 eV", "formation_energy_in_r2scan_ev": 4.33, "correction_included_in_hse06_ev": 0.01, "bonds_of_the_added_In": "O at 2.01, O at 2.04, O at 2.07, O at 2.08 Å", "atoms_with_most_spin": [{"atom": "O92", "spin": 0.59, "from_the_added_atom_angstrom": 3.0, "bonds": "La at 2.56, La at 2.57, La at 2.72, La at 2.92, La at 3.07 Å"}, {"atom": "O61", "spin": 0.4, "from_the_added_atom_angstrom": 2.1, "bonds": "In at 2.07, La at 2.39, La at 2.51 Å"}], "other_minima": [{"uncorrected_energy_over_this_in_hse06_ev": 0.11, "unpaired_electrons": 1, "carriers": "some trapped elsewhere in the film"}, {"uncorrected_energy_over_this_in_hse06_ev": 0.55, "unpaired_electrons": 1}, {"uncorrected_energy_over_this_in_hse06_ev": 0.76, "unpaired_electrons": 1}], "unpaired_electrons_tried_in_either_method": [1], "starts": {"HSE06": 5, "r²SCAN": 20}, "largest_force_ev_per_angstrom": 0.013, "relaxed_positions_of_atoms_that_moved_over_0.15_angstrom": {"La1": [12.0, 5.03, 2.54], "La3": [1.13, 0.83, 0.99], "La4": [11.41, 8.31, 9.99], "La5": [2.68, 1.78, 6.95], "La6": [9.37, 4.76, 5.33], "La7": [5.1, 7.77, 4.32], "La8": [2.12, 6.59, 10.52], "La9": [4.68, 7.44, 13.07], "La10": [8.58, 6.43, 8.67], "La11": [2.39, 8.47, 6.69], "La12": [8.14, 1.25, 5.56], "La13": [11.77, 1.7, 11.15], "La14": [8.03, 9.2, 6.5], "La16": [12.43, 4.97, 8.55], "La17": [10.86, 11.07, 4.2], "La19": [8.81, 7.64, 3.36], "La20": [12.16, 2.48, 5.54], "La21": [7.83, 1.66, 12.23], "La22": [9.4, 2.48, 2.25], "La23": [8.67, 10.88, 9.48], "La25": [5.59, 0.74, 9.3], "La28": [10.24, 10.81, 0.46], "La29": [2.01, 11.21, 3.93], "La30": [7.15, 10.82, 2.55], "La31": [6.24, 4.61, 10.84], "La32": [4.26, 11.07, 0.01], "La33": [5.46, 8.57, 9.09], "La34": [7.49, 8.23, -0.04], "La35": [2.16, 11.01, 9.71], "La36": [3.17, 4.33, 1.4], "La37": [2.87, 2.83, 10.56], "La38": [10.34, 4.99, 11.75], "La41": [2.6, 5.02, 4.81], "O42": [13.88, 1.33, 9.99], "O43": [9.82, 9.76, 11.15], "O45": [5.97, 0.44, 1.38], "O47": [10.37, 0.8, 6.16], "O48": [3.79, 12.37, 10.9], "O49": [3.9, 11.59, 7.86], "O50": [10.1, 9.77, 7.88], "O51": [6.91, 9.24, 4.26], "O52": [7.7, 3.26, 3.78], "O53": [8.45, 6.49, 1.28], "O54": [0.92, 9.79, 8.0], "O55": [3.96, 5.26, 11.64], "O56": [6.33, -1.15, 10.51], "O57": [13.68, 3.59, 7.0], "O58": [7.2, 11.64, 7.09], "O59": [12.61, 0.78, 3.95], "O60": [8.45, 4.39, 10.0], "O61": [3.32, 9.54, 13.18], "O62": [3.11, 0.37, 2.11], "O63": [1.25, 6.7, 5.89], "O65": [12.98, 9.05, 11.79], "O66": [8.8, 6.9, 6.33], "O67": [1.02, 0.7, 5.82], "O68": [2.43, 2.83, 12.82], "O69": [7.72, 8.62, 8.83], "O70": [3.81, 6.52, 2.63], "O71": [4.44, 6.2, 5.83], "O73": [8.74, 9.37, 1.68], "O74": [2.26, 4.6, 9.09], "O75": [9.55, 6.96, 10.72], "O76": [10.54, 0.66, 9.46], "O77": [-0.19, 12.17, -1.09], "O78": [4.86, 3.07, 9.49], "O79": [6.08, 6.21, 9.1], "O80": [9.17, 0.98, 0.28], "O81": [5.79, 6.47, 0.09], "O82": [4.61, 3.87, 3.42], "O83": [6.92, 6.18, 3.93], "O84": [10.9, 3.78, 0.81], "O85": [7.75, 1.36, 9.96], "O86": [-1.32, 6.84, 7.32], "O87": [5.17, 3.42, 0.48], "O88": [5.53, 9.3, 1.05], "O89": [0.87, 6.94, 0.57], "O91": [10.73, 3.5, 3.88], "O92": [2.99, 9.05, -1.3], "O93": [6.32, 0.35, 4.43], "O94": [11.13, 3.56, 9.96], "O96": [12.33, 6.25, 10.72], "O98": [9.78, 9.18, 4.87], "O99": [1.35, 4.25, 3.04], "O100": [5.53, 8.89, 6.85], "O101": [10.72, 3.96, 6.99], "O102": [11.85, 10.42, 2.22], "O103": [10.74, 6.41, 4.07], "In105": [0.55, 8.95, 0.42]}}, {"charge": "0", "unpaired_electrons": 0, "lowest_of_the_charges_tried_at_fermi_levels": "above 0.74 eV and below 3.25 eV", "formation_energy_in_r2scan_ev": 4.31, "bonds_of_the_added_In": "O at 2.02, O at 2.06, O at 2.09, O at 2.12 Å", "other_minima": [{"uncorrected_energy_over_this_in_hse06_ev": 0.49, "unpaired_electrons": 0}], "unpaired_electrons_tried_in_either_method": [0], "starts": {"HSE06": 3, "r²SCAN": 23}, "largest_force_ev_per_angstrom": 0.019, "relaxed_positions_of_atoms_that_moved_over_0.15_angstrom": {"La1": [12.05, 4.96, 2.52], "La3": [1.15, 1.18, 1.0], "La4": [11.55, 8.3, 10.1], "La5": [2.64, 1.72, 6.95], "La6": [9.4, 4.78, 5.31], "La7": [5.13, 7.78, 4.33], "La8": [2.18, 6.57, 10.56], "La9": [4.68, 7.66, 13.12], "La10": [8.66, 6.58, 8.73], "La11": [2.32, 8.45, 6.67], "La12": [8.14, 1.27, 5.62], "La13": [11.71, 1.65, 11.21], "La14": [8.01, 9.21, 6.57], "La16": [12.45, 4.94, 8.55], "La17": [10.84, 11.03, 4.25], "La18": [6.59, 5.08, 1.82], "La19": [8.87, 7.72, 3.31], "La20": [12.15, 2.43, 5.54], "La21": [7.73, 1.55, 12.28], "La22": [9.35, 2.46, 2.25], "La23": [8.75, 10.85, 9.59], "La28": [10.25, 10.76, 0.6], "La29": [2.03, 11.06, 3.77], "La30": [7.07, 10.86, 2.63], "La31": [6.34, 4.46, 10.71], "La32": [4.15, 11.17, 0.13], "La33": [5.37, 8.38, 9.12], "La34": [7.44, 8.25, -0.07], "La35": [2.19, 11.0, 9.83], "La36": [3.23, 4.53, 1.26], "La37": [2.84, 2.89, 10.49], "La38": [10.35, 5.01, 11.75], "La39": [9.32, 2.79, 8.67], "La41": [2.63, 4.97, 4.75], "O42": [13.78, 1.24, 10.02], "O43": [9.99, 9.76, 11.19], "O45": [5.86, 0.53, 1.59], "O47": [10.37, 0.79, 6.2], "O48": [3.67, 12.44, 11.06], "O49": [3.91, 11.64, 7.94], "O50": [10.07, 9.76, 7.94], "O51": [6.92, 9.28, 4.34], "O52": [7.75, 3.26, 3.85], "O53": [8.43, 6.54, 1.25], "O54": [0.93, 9.79, 8.06], "O55": [3.98, 5.11, 11.34], "O56": [6.69, -0.45, 11.01], "O57": [13.68, 3.55, 6.96], "O58": [7.17, 11.72, 7.29], "O59": [12.56, 0.64, 3.87], "O60": [8.62, 4.63, 9.95], "O61": [3.21, 9.6, 13.86], "O62": [3.05, 0.61, 2.12], "O63": [1.26, 6.65, 5.83], "O65": [13.22, 9.02, 11.9], "O66": [8.85, 6.91, 6.39], "O67": [0.97, 0.68, 5.82], "O68": [2.34, 3.15, 12.73], "O69": [7.65, 8.73, 9.09], "O70": [3.87, 6.58, 2.62], "O71": [4.46, 6.17, 5.8], "O73": [8.56, 9.4, 1.64], "O74": [2.2, 4.55, 8.97], "O75": [9.66, 7.05, 10.79], "O76": [10.41, 0.67, 9.5], "O77": [-0.21, 12.16, -0.9], "O78": [4.77, 3.04, 9.31], "O79": [6.1, 6.11, 8.98], "O80": [9.12, 0.92, 0.33], "O81": [5.73, 6.49, 0.04], "O82": [4.69, 3.97, 3.34], "O83": [6.99, 6.22, 3.91], "O84": [10.87, 3.7, 0.83], "O85": [7.49, 2.11, 10.06], "O86": [-1.22, 6.88, 7.38], "O87": [5.12, 3.46, 0.4], "O88": [5.51, 9.38, 1.17], "O89": [1.14, 6.88, 0.59], "O91": [10.76, 3.47, 3.86], "O92": [3.36, 9.23, -1.3], "O93": [6.29, 0.39, 4.58], "O94": [11.18, 3.52, 9.99], "O96": [12.38, 6.2, 10.83], "O97": [12.56, -2.1, 6.03], "O98": [9.73, 9.17, 4.98], "O99": [1.41, 4.14, 2.99], "O100": [5.57, 8.88, 6.87], "O101": [10.75, 3.96, 6.97], "O102": [11.39, 9.73, 2.41], "O103": [10.75, 6.4, 4.05], "O104": [3.56, 0.54, 5.06], "In105": [0.67, 8.92, 0.62]}}, {"charge": "−1", "unpaired_electrons": 1, "carriers": "on or beside the defect", "formation_energy_in_r2scan_ev": 7.18, "correction_included_in_hse06_ev": 0.1, "bonds_of_the_added_In": "O at 2.09, O at 2.11, O at 2.12 Å", "atoms_with_most_spin": [{"atom": "In105", "spin": 0.48}], "other_minima": [{"uncorrected_energy_over_this_in_hse06_ev": 0.24, "unpaired_electrons": 1}], "unpaired_electrons_tried_in_either_method": [1], "starts": {"HSE06": 3, "r²SCAN": 31}, "largest_force_ev_per_angstrom": 0.022, "relaxed_positions_of_atoms_that_moved_over_0.15_angstrom": {"La1": [12.18, 4.92, 2.54], "La2": [-0.43, 11.37, 6.74], "La3": [1.21, 0.75, 0.95], "La4": [11.15, 8.31, 9.75], "La5": [2.87, 1.92, 7.04], "La6": [9.62, 4.7, 5.44], "La7": [4.89, 8.08, 3.66], "La8": [1.81, 7.14, 10.54], "La9": [4.51, 7.12, 12.88], "La10": [8.43, 6.3, 8.61], "La11": [2.81, 8.48, 6.72], "La12": [8.35, 1.21, 5.7], "La13": [11.75, 1.65, 11.22], "La14": [8.02, 9.04, 6.46], "La15": [6.26, 4.84, 5.29], "La16": [12.44, 4.98, 8.5], "La17": [10.97, 11.02, 4.11], "La19": [8.85, 7.5, 3.33], "La20": [12.4, 2.46, 5.54], "La21": [7.96, 1.39, 12.32], "La22": [9.5, 2.52, 2.28], "La23": [8.62, 10.88, 9.39], "La24": [4.95, 1.58, 3.3], "La25": [5.4, 0.77, 9.85], "La26": [5.28, 11.11, 6.05], "La28": [10.5, 10.54, 0.37], "La29": [2.18, 11.26, 3.97], "La30": [7.35, 10.82, 2.7], "La31": [6.27, 4.41, 10.87], "La32": [4.23, 10.75, 0.37], "La33": [5.5, 8.56, 9.4], "La34": [7.51, 8.21, 0.0], "La35": [2.13, 11.05, 9.66], "La36": [3.28, 4.04, 1.52], "La37": [2.63, 3.21, 10.64], "La38": [10.35, 5.0, 11.69], "La40": [11.59, 7.87, 5.99], "La41": [2.74, 5.16, 4.81], "O42": [13.9, 1.45, 10.08], "O43": [9.78, 9.71, 11.12], "O44": [9.16, 0.42, 3.52], "O45": [6.06, 0.29, 1.55], "O46": [4.37, 3.86, 6.35], "O47": [10.58, 0.68, 6.13], "O48": [3.74, 12.08, 11.23], "O49": [4.09, 11.98, 7.98], "O50": [10.3, 9.67, 7.9], "O51": [6.74, 9.42, 4.46], "O52": [8.0, 3.76, 3.73], "O53": [8.55, 6.45, 1.22], "O54": [1.24, 9.97, 7.77], "O55": [4.03, 4.98, 11.82], "O56": [6.46, -1.19, 10.82], "O57": [13.84, 3.69, 7.06], "O58": [7.6, 11.42, 7.04], "O59": [12.72, 0.69, 3.96], "O60": [8.47, 4.35, 9.96], "O61": [3.74, 9.08, 14.33], "O62": [3.2, 0.42, 2.18], "O63": [1.31, 6.76, 5.95], "O65": [12.86, 9.12, 11.34], "O66": [8.15, 6.53, 6.15], "O67": [1.21, 0.78, 5.91], "O68": [2.32, 2.82, 12.91], "O69": [7.78, 8.58, 8.77], "O70": [3.62, 6.22, 2.51], "O71": [4.38, 6.64, 5.64], "O72": [8.01, 3.35, 6.7], "O73": [8.9, 9.31, 1.75], "O74": [2.16, 4.85, 9.16], "O75": [9.44, 6.93, 10.65], "O76": [10.53, 0.61, 9.5], "O77": [-0.17, 12.13, -1.11], "O78": [4.64, 3.11, 9.56], "O79": [6.06, 6.11, 9.16], "O80": [9.3, 0.84, 0.41], "O81": [5.82, 6.38, 0.01], "O82": [4.93, 3.9, 3.44], "O83": [6.69, 6.5, 3.56], "O84": [10.99, 3.8, 0.78], "O85": [7.69, 1.38, 10.01], "O86": [-1.54, 6.65, 6.98], "O87": [5.28, 3.19, 0.46], "O88": [5.74, 9.15, 1.42], "O89": [0.95, 6.96, 0.52], "O90": [3.68, 9.71, 4.92], "O91": [10.92, 3.44, 3.87], "O92": [3.21, 8.99, -1.07], "O93": [6.51, 0.47, 4.53], "O94": [11.18, 3.53, 9.99], "O95": [3.34, 7.5, 8.76], "O96": [12.18, 6.34, 10.6], "O97": [12.56, -1.92, 5.83], "O98": [9.79, 9.07, 4.88], "O99": [1.45, 4.1, 3.15], "O100": [5.22, 9.19, 7.3], "O101": [10.91, 3.71, 7.04], "O102": [12.15, 10.32, 2.13], "O103": [10.82, 6.37, 4.12], "O104": [3.82, 0.79, 5.15], "In105": [0.88, 8.6, 1.86]}}, {"charge": "−2", "unpaired_electrons": 0, "carriers": "on or beside the defect", "lowest_of_the_charges_tried_at_fermi_levels": "above 3.25 eV", "formation_energy_in_r2scan_ev": 9.31, "correction_included_in_hse06_ev": 0.33, "bonds_of_the_added_In": "O at 2.21, O at 2.27, O at 2.34, La at 3.44 Å", "other_minima": [{"uncorrected_energy_over_this_in_hse06_ev": 0.26, "unpaired_electrons": 0}], "unpaired_electrons_tried_in_either_method": [0, 2], "starts": {"HSE06": 2, "r²SCAN": 50}, "largest_force_ev_per_angstrom": 0.023, "relaxed_positions_of_atoms_that_moved_over_0.15_angstrom": {"La1": [12.16, 4.97, 2.55], "La2": [-0.43, 11.39, 6.76], "La3": [1.19, 0.67, 0.96], "La4": [11.12, 8.32, 9.73], "La5": [2.87, 1.94, 7.05], "La6": [9.6, 4.69, 5.45], "La7": [4.87, 8.11, 3.6], "La8": [1.77, 7.14, 10.53], "La9": [4.42, 7.06, 12.84], "La10": [8.41, 6.29, 8.6], "La11": [2.83, 8.47, 6.72], "La12": [8.36, 1.2, 5.71], "La13": [11.74, 1.66, 11.24], "La14": [8.04, 9.05, 6.47], "La15": [6.24, 4.88, 5.28], "La16": [12.43, 5.0, 8.49], "La17": [11.0, 11.01, 4.09], "La19": [8.83, 7.5, 3.34], "La20": [12.39, 2.47, 5.54], "La21": [7.96, 1.39, 12.33], "La22": [9.49, 2.55, 2.3], "La23": [8.62, 10.88, 9.41], "La24": [4.96, 1.56, 3.31], "La25": [5.39, 0.75, 9.87], "La26": [5.29, 11.1, 6.05], "La27": [4.12, 5.31, 8.14], "La28": [10.54, 10.53, 0.38], "La29": [2.16, 11.27, 4.01], "La30": [7.37, 10.82, 2.71], "La31": [6.27, 4.38, 10.87], "La32": [4.24, 10.7, 0.4], "La33": [5.5, 8.53, 9.41], "La34": [7.51, 8.22, 0.01], "La35": [2.13, 11.06, 9.64], "La36": [3.26, 3.98, 1.52], "La37": [2.62, 3.18, 10.66], "La38": [10.33, 5.01, 11.69], "La40": [11.64, 7.87, 5.93], "La41": [2.73, 5.17, 4.8], "O42": [13.89, 1.44, 10.06], "O43": [9.76, 9.71, 11.13], "O44": [9.19, 0.42, 3.54], "O45": [6.07, 0.3, 1.56], "O46": [4.36, 3.88, 6.35], "O47": [10.58, 0.7, 6.15], "O48": [3.74, 12.07, 11.23], "O49": [4.09, 12.0, 7.98], "O50": [10.25, 9.73, 7.96], "O51": [6.74, 9.42, 4.48], "O52": [7.98, 3.79, 3.73], "O53": [8.53, 6.46, 1.21], "O54": [1.26, 9.97, 7.77], "O55": [4.05, 4.87, 11.81], "O56": [6.47, -1.21, 10.82], "O57": [13.84, 3.7, 7.06], "O58": [7.59, 11.41, 7.05], "O59": [12.74, 0.71, 4.0], "O60": [8.47, 4.36, 9.97], "O61": [3.86, 8.98, 14.28], "O62": [3.2, 0.38, 2.21], "O63": [1.31, 6.75, 5.98], "O65": [12.83, 9.13, 11.32], "O66": [8.09, 6.52, 6.15], "O67": [1.21, 0.8, 5.93], "O68": [2.29, 2.78, 12.92], "O69": [7.78, 8.56, 8.77], "O70": [3.67, 6.17, 2.47], "O71": [4.36, 6.66, 5.62], "O72": [8.01, 3.33, 6.72], "O73": [8.94, 9.32, 1.77], "O74": [2.14, 4.83, 9.18], "O75": [9.43, 6.93, 10.64], "O76": [10.5, 0.64, 9.53], "O77": [-0.17, 12.14, -1.15], "O78": [4.62, 3.08, 9.54], "O79": [6.05, 6.08, 9.16], "O80": [9.31, 0.86, 0.44], "O81": [5.8, 6.38, -0.02], "O82": [4.93, 3.87, 3.45], "O83": [6.67, 6.51, 3.54], "O84": [10.97, 3.84, 0.8], "O85": [7.67, 1.4, 10.03], "O86": [-1.56, 6.68, 6.94], "O87": [5.28, 3.16, 0.47], "O88": [5.84, 9.21, 1.46], "O89": [1.01, 6.89, 0.44], "O90": [3.67, 9.72, 4.91], "O91": [10.91, 3.44, 3.89], "O92": [3.24, 8.99, -1.09], "O93": [6.51, 0.47, 4.54], "O94": [11.18, 3.54, 10.0], "O95": [3.34, 7.48, 8.77], "O96": [12.15, 6.35, 10.58], "O97": [12.52, -1.85, 5.92], "O98": [9.79, 9.06, 4.9], "O99": [1.43, 4.13, 3.16], "O100": [5.17, 9.21, 7.33], "O101": [10.9, 3.71, 7.06], "O102": [12.21, 10.43, 2.11], "O103": [10.74, 6.33, 4.13], "O104": [3.82, 0.79, 5.16], "In105": [0.89, 8.48, 2.06]}}]}